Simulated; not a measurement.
{"formula": "Y6Rh5Pt", "space_group": "Cmmm", "property": "orbital make-up of the electronic states", "method": {"name": "r²SCAN, with Löwdin's projections of the states", "program": "our DFT code", "known_error": "In our tests on 61 crystals, our DFT code and VASP agreed within 0.05 eV on a centre and 1 point on a share nine times in ten, but another choice of orbitals often changes a share by 10 to 60% of itself, and typically moves a centre by 0.1 eV, or by 0.3 for an early metal's d and 0.7 for a metal's p."}, "notes": ["Our DFT code projects the states on free atoms' orbitals, made orthogonal by Löwdin's method, and our own script averages over energy, so counts and shares are approximate.", "A shell's centre is the mean energy of the middle 80% of its filled states, over all its element's atoms, and its marks are the means around their 10% and 90% points. Its count includes its share of the bonds, so a formally empty shell has one too.", "Energies are from the Fermi level, and states are counted down to −12 eV, or −17 for Y 4d. A shell may have gaps between its marks, so its centre is a mean and needn't be a level. Weight in a distant band can pull a mark far out, and the centre too.", "Densities of states are of both spins, and are converged to about 5%, except beside narrow peaks and in dips. Those at the Fermi level are averaged over about 0.1 eV, so beside a steep edge they take in its tail.", "The rest of the states lies in shells that aren't named, such as most elements' outer s, or in no orbital, as between the atoms. Most metals' empty p shells aren't projected on, so their neighbours' counts and shares take in part of that weight.", "The d shell of Y is wide enough to take in part of the neighbours' states, so its weight in the filled states and at the Fermi level can be too high.", "These states are calculated without spin–orbit coupling, which would split Pt 5d."], "structure": {"cell": {"a": 4.857, "b": 14.57, "c": 6.827}, "sites": [["Y", "4k", 0, 0, 0.2487], ["Y", "8n", 0, 0.3326, 0.2497], ["Rh", "2b", 0.5, 0, 0], ["Rh", "4i", 0, 0.1662, 0], ["Rh", "4j", 0, 0.1683, 0.5], ["Pt", "2c", 0.5, 0, 0.5]], "relaxed_in": "r²SCAN", "starting_structure": "a calculated one from the Alexandria database"}, "values": {"filled_shells": {"Y 4d": {"electrons_per_atom": 2.0, "centre_eV": -2.64, "lower_mark_eV": -4.1, "upper_mark_eV": -0.7}, "Rh 4d": {"electrons_per_atom": 8.4, "centre_eV": -2.45, "lower_mark_eV": -3.5, "upper_mark_eV": -1.4}, "Pt 5d": {"electrons_per_atom": 9.0, "centre_eV": -3.73, "lower_mark_eV": -4.3, "upper_mark_eV": -2.3}}, "states_at_the_fermi_level_per_eV_per_atom": 0.48, "mean_states_per_eV_per_atom_in_ranges_from_the_fermi_level": {"−1.5 to 0 eV": 0.47, "−0.3 to 0 eV": 0.36, "0 to 0.3 eV": 0.53, "0 to 1.5 eV": 0.65}, "shares_at_the_fermi_level_percent": {"Rh 4d": 40, "Y 4d": 36, "Pt 5d": 4, "the rest": 19}, "states_at_the_fermi_level_per_eV_per_atom_of_its_element": {"Y 4d": 0.34, "Rh 4d": 0.46, "Pt 5d": 0.23}}, "ground_state": {"method": "r²SCAN", "program": "our DFT code", "energy_above_hull_meV_per_atom": 14, "magnetic_order": "none"}, "notes_on_the_results": {"notes": ["Within 1.5 eV of the Fermi level the density of states, per eV and atom and averaged over about 0.1 eV, is highest (0.86) at the upper end of that range. Within 1.5 eV of the Fermi level it is lowest (0.31) at −0.25 eV."]}, "run_times": {"this_property": ["Our DFT code, r²SCAN single point with density of states (12 atoms, 320 k-points, 1,960-point k-mesh for the density of states): 47 s on 16 vCPUs (AMD EPYC)."]}}